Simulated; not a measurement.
{"formula": "Bi2Te2O5(TeO3)2", "space_group": "P2_1/c", "property": "electronic permittivity and Born charges", "method": {"name": "HSE06 perturbation theory, with the ions held, on the structure from r²SCAN", "program": "dft", "known_error": "In our tests of HSE06 on 19 crystals without moments, the electronic permittivity was typically 2% from the measured one, and at worst 35% too low."}, "notes": ["Those differ slightly, which adds to the error of any difference between the runs, and can by itself fail a check.", "The indices and the reflectance, at normal incidence, hold well below the gap and above the vibrations, and the polarisability is by Clausius and Mossotti's relation. A single permittivity is a mean over directions, and the single index and the reflectance follow from the mean electronic permittivity. The principal indices are listed lowest first, and the birefringence is their spread.", "Tensors have x along a and y in the plane of a and b, and a Born tensor is that of the atom at its site's listed position, with a row for each direction of the field. An element's sites are numbered in the structure's order.", "The structure's stability wasn't tested in HSE06.", "The values leave out spin–orbit coupling.", "The remaining notes are on the crystal's structure and ground state.", "Without spin–orbit coupling, the gap in r²SCAN of a compound of Pb, Bi or Po can be far wider than the real one, as it is in PbTe and Bi₂Te₃.", "With spin–orbit coupling a gap in r²SCAN is usually too narrow, so it needn't be nearer the real one than the gap without."], "caution": "Some of these results are doubtful; see the notes after them.", "values": {"electronic_permittivity": 4.73, "refractive_index": 2.17, "principal_refractive_indices": [2.133, 2.191, 2.199], "birefringence": 0.066, "reflectance_below_the_gap": 0.137, "electronic_polarisability_Å3_per_formula_unit": 35.2, "electronic_permittivity_tensor": [[4.76, 0, 0.13], [0, 4.8, 0], [0.13, 0, 4.62]], "born_charges_e": [{"site": "Bi1", "mean": 4.64, "tensor": [[4.69, -0.65, 0.06], [-0.27, 4.89, 0.28], [-0.29, 0.11, 4.34]]}, {"site": "Bi2", "mean": 4.86, "tensor": [[4.78, 0.22, -0.18], [-0.21, 5.11, 0.53], [-0.36, -0.06, 4.71]]}, {"site": "Te1", "mean": 4.1, "tensor": [[2.95, 0.19, 1.01], [0.13, 4.45, -0.15], [0.93, -0.59, 4.88]]}, {"site": "Te2", "mean": 4.12, "tensor": [[3.48, -0.27, 0.93], [-0.19, 3.79, -0.52], [0.7, -0.04, 5.08]]}, {"site": "Te3", "mean": 4.25, "tensor": [[5.5, 0.28, -0.43], [0.52, 3.69, -0.92], [0.04, -0.91, 3.55]]}, {"site": "Te4", "mean": 4.4, "tensor": [[5.52, -0.29, -0.44], [-1.54, 4.4, 0.73], [-0.19, 0.43, 3.27]]}, {"site": "O1", "mean": -2.57, "tensor": [[-2.45, 0.85, -0.98], [0.9, -2.2, 0.82], [-0.1, 0.64, -3.05]]}, {"site": "O2", "mean": -2.37, "tensor": [[-1.78, -0.13, -0.72], [-0.29, -1.39, 0.18], [0.72, 0.13, -3.93]]}, {"site": "O3", "mean": -2.69, "tensor": [[-3.78, -0.55, 0.8], [-1.5, -2.03, -0.17], [0.22, -0.38, -2.27]]}, {"site": "O4", "mean": -2.49, "tensor": [[-3.16, -0.77, -0.07], [-1.64, -2.61, -0.12], [-0.8, -0.81, -1.71]]}, {"site": "O5", "mean": -2.48, "tensor": [[-3.55, 1.03, 0.12], [2.1, -2.59, -0.19], [0.33, 0.04, -1.3]]}, {"site": "O6", "mean": -2.27, "tensor": [[-1.27, 0.24, 0], [-0.26, -3.57, -0.34], [-0.59, -0.8, -1.96]]}, {"site": "O7", "mean": -2.35, "tensor": [[-2.78, 0, -0.02], [0.63, -3.13, 0.04], [-0.21, 0.19, -1.13]]}, {"site": "O8", "mean": -2.32, "tensor": [[-2.88, 0.93, 0.3], [1.6, -2.01, -0.01], [0.07, 0.31, -2.07]]}, {"site": "O9", "mean": -2.29, "tensor": [[-1.4, 0.33, -0.54], [0.44, -2.56, 1.26], [-0.68, 0.32, -2.92]]}, {"site": "O10", "mean": -2.35, "tensor": [[-1.96, -0.34, -0.5], [-0.42, -2.38, -0.53], [-0.33, -0.57, -2.71]]}, {"site": "O11", "mean": -2.18, "tensor": [[-1.91, 0.27, 0.66], [0.45, -1.86, 0.69], [0.55, 0.26, -2.79]]}]}, "measured": ["Measured on Bi2Te4O11 (chekhovichite, P21): refractive index 2.45 (at 589 nm, least principal value)."], "structure": {"cell": {"a": 7.019, "b": 8.015, "c": 19.64, "beta": 105.76}, "sites": [["Bi", "4e", 0.143, 0.1183, 0.0778], ["Bi", "4e", 0.347, 0.6106, 0.915], ["Te", "4e", 0.0351, 0.1643, 0.2542], ["Te", "4e", 0.1827, 0.6431, 0.0722], ["Te", "4e", 0.3395, 0.1197, 0.926], ["Te", "4e", 0.4874, 0.0846, 0.7424], ["O", "4e", 0.0571, 0.6762, 0.9702], ["O", "4e", 0.0637, 0.6466, 0.3444], ["O", "4e", 0.0991, 0.0717, 0.958], ["O", "4e", 0.2062, 0.5226, 0.7666], ["O", "4e", 0.2077, 0.154, 0.7493], ["O", "4e", 0.2439, 0.169, 0.3925], ["O", "4e", 0.321, 0.6544, 0.5836], ["O", "4e", 0.3673, 0.519, 0.0373], ["O", "4e", 0.3856, 0.6033, 0.1885], ["O", "4e", 0.4616, 0.1724, 0.0218], ["O", "4e", 0.4765, 0.224, 0.6649]], "relaxed_in": "r²SCAN", "starting_structure": "a measured one from the Crystallography Open Database"}, "ground_state": {"method": "r²SCAN", "program": "dft", "energy_above_hull_meV_per_atom": 0, "magnetic_order": "none"}, "notes_on_the_results": {"notes": ["The field's k-mesh was a little too coarse. So HSE06's response is corrected by two thirds of the change that r²SCAN shows from that mesh to a converged one, since HSE06's electronic permittivity changed by about that share in our tests. Uncorrected, the mean electronic permittivity is 4.66.", "The remaining notes are on the crystal's structure and ground state.", "The ground state's band edges weren't searched for again with spin–orbit coupling, so its gap with that may be too wide."]}, "run_times": {"this_property": ["HSE06 single point (68 atoms, 4 k-points): 71 s on 16 vCPUs (AMD EPYC).", "HSE06 DFPT permittivity and Born charges with their ground state (68 atoms, 4 k-points): 48 min on 32 vCPUs (AMD EPYC).", "r²SCAN DFPT permittivity and Born charges with their ground state (68 atoms, 4 k-points): 11 min on 16 vCPUs (AMD EPYC).", "r²SCAN DFPT permittivity and Born charges with their ground state (68 atoms, 12 k-points, further k-points of its own for the field's response): 1.8 min on 16 vCPUs (AMD EPYC).", "Together these used 29 vCPU-hours."]}}